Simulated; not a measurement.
{"formula": "Ga2S3", "space_group": "P6_122", "property": "orbital make-up of the electronic states", "method": {"name": "r²SCAN, with Löwdin's projections of the states", "program": "our DFT code", "known_error": "In our tests on 61 crystals, our DFT code and VASP agreed within 0.05 eV on a centre and 1 point on a share nine times in ten, but another choice of orbitals often changes a share by 10 to 60% of itself, and typically moves a centre by 0.1 eV, or by 0.3 for an early metal's d and 0.7 for a metal's p."}, "notes": ["Our DFT code projects the states on free atoms' orbitals, made orthogonal by Löwdin's method, and our own script averages over energy, so counts and shares are approximate.", "A shell's centre is the mean energy of the middle 80% of its filled states, over all its element's atoms, and its marks are the means around their 10% and 90% points. Its count includes its share of the bonds, so a formally empty shell has one too.", "Energies are from the valence-band top, and states are counted down to −17 eV. A shell may have gaps between its marks, so its centre is a mean and needn't be a level. Weight in a distant band can pull a mark far out, and the centre too.", "The shares of the highest filled and the lowest empty state are means over any states that are degenerate with them. Those within 0.3 eV can differ, since a flatter band nearby can outweigh that state.", "The rest of the states lies in shells that aren't named, such as most elements' outer s, or in no orbital, as between the atoms.", "The remaining notes are on the crystal's structure and ground state.", "The gap in r²SCAN is typically 20 to 30% too narrow, by our tests."], "caution": "The crystal's structure or ground state is in some doubt; see the notes after the results.", "structure": {"cell": {"a": 6.423, "c": 18.436}, "sites": [["Ga", "12c", 0.0068, 0.3142, 0.0269], ["S", "6a", 0.6528, 0, 0], ["S", "12c", 0.0338, 0.3473, 0.1546]], "relaxed_in": "r²SCAN", "starting_structure": "a guess, made by putting other elements into another crystal's structure, and relaxing or resizing it with learned potentials"}, "values": {"filled_shells": {"Ga 4s": {"electrons_per_atom": 1.0, "centre_eV": -7.55, "lower_mark_eV": -13.7, "upper_mark_eV": -4.2}, "Ga 4p": {"electrons_per_atom": 1.6, "centre_eV": null, "lower_mark_eV": null, "upper_mark_eV": -1.9}, "S 3p": {"electrons_per_atom": 4.6, "centre_eV": -2.67, "lower_mark_eV": -5.9, "upper_mark_eV": -0.8}}, "shares_within_0.3_eV_of_the_valence_band_top_percent": {"S 3p": 98, "Ga 4p": 1, "the rest": 1}, "shares_within_0.3_eV_of_the_conduction_band_bottom_percent": {"Ga 4s": 39, "S 3p": 27, "Ga 4p": 20, "the rest": 14}, "shares_of_the_highest_filled_state_percent": {"S 3p": 99, "the rest": 1}, "shares_of_the_lowest_empty_state_percent": {"Ga 4s": 49, "S 3p": 18, "Ga 4p": 9, "the rest": 24}}, "ground_state": {"method": "r²SCAN", "program": "our DFT code", "energy_above_hull_meV_per_atom": 29, "magnetic_order": "none"}, "notes_on_the_results": {"notes": ["Part of Ga 4p lies far down, among the s bands, which pull its lower mark down to −13.3 eV, and can pull its centre too, which comes out at −6.23 eV, so neither is given as a value.", "The remaining notes are on the crystal's structure and ground state.", "The crystal's relaxation moved far from the starting structure.", "The crystal's relaxation began in space group P6_1 with 30 atoms in the primitive cell, and ended within 0.03 Å of the higher symmetry of space group P6_122.", "The crystal lies 29 meV per atom above another structure of this formula, a measured one (COD 8101056) in space group Cc."]}, "run_times": {"this_property": ["Our DFT code, r²SCAN single point with density of states (30 atoms, 75 k-points, 300-point k-mesh for the density of states): 61 s on 16 vCPUs (AMD EPYC)."]}}